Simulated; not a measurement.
{"formula": "BaAu2InGe", "space_group": "P4/nmm", "property": "orbital make-up of the electronic states", "method": {"name": "r²SCAN, with Löwdin's projections of the states", "program": "our DFT code", "known_error": "In our tests on 61 crystals, our DFT code and VASP agreed within 0.05 eV on a centre and 1 point on a share nine times in ten, but another choice of orbitals often changes a share by 10 to 60% of itself, and typically moves a centre by 0.1 eV, or by 0.3 for an early metal's d and 0.7 for a metal's p."}, "notes": ["Our DFT code projects the states on free atoms' orbitals, made orthogonal by Löwdin's method, and our own script averages over energy, so counts and shares are approximate.", "A shell's centre is the mean energy of the middle 80% of its filled states, over all its element's atoms, and its marks are the means around their 10% and 90% points. Its count includes its share of the bonds, so a formally empty shell has one too.", "Energies are from the Fermi level, and states are counted down to −12 eV, or −17 for Ba 5p, In 5s, In 5p, Ge 4s and Ge 4p. A shell may have gaps between its marks, so its centre is a mean and needn't be a level. Weight in a distant band can pull a mark far out, and the centre too.", "Densities of states are of both spins, and are converged to about 5%, except beside narrow peaks and in dips. Those at the Fermi level are averaged over about 0.1 eV, so beside a steep edge they take in its tail.", "The rest of the states lies in shells that aren't named, such as most elements' outer s, or in no orbital, as between the atoms. Most metals' empty p shells aren't projected on, so their neighbours' counts and shares take in part of that weight.", "The empty d shell of Ba is projected on for the shares, and not for the counts.", "The d shell of Ba is wide enough to take in part of the neighbours' states, so its weight at the Fermi level can be too high.", "These states are calculated without spin–orbit coupling, which would split Au 5d, Ba 5p and In 5p."], "values": {"filled_shells": {"Ba 5p": {"electrons_per_atom": 6.0, "centre_eV": -13.48, "lower_mark_eV": -13.6, "upper_mark_eV": -12.7}, "Au 5d": {"electrons_per_atom": 9.6, "centre_eV": -4.77, "lower_mark_eV": -5.7, "upper_mark_eV": -3.5}, "In 5s": {"electrons_per_atom": 1.3, "centre_eV": -5.37, "lower_mark_eV": -8.2, "upper_mark_eV": -1.5}, "In 5p": {"electrons_per_atom": 2.3, "centre_eV": -2.84, "lower_mark_eV": -7.4, "upper_mark_eV": -0.3}, "Ge 4s": {"electrons_per_atom": 1.7, "centre_eV": -8.4, "lower_mark_eV": -9.9, "upper_mark_eV": -2.3}, "Ge 4p": {"electrons_per_atom": 3.3, "centre_eV": -2.91, "lower_mark_eV": -6.0, "upper_mark_eV": -0.4}}, "states_at_the_fermi_level_per_eV_per_atom": 0.44, "mean_states_per_eV_per_atom_in_ranges_from_the_fermi_level": {"−1.5 to 0 eV": 0.45, "−0.3 to 0 eV": 0.52, "0 to 0.3 eV": 0.41, "0 to 1.5 eV": 0.34}, "shares_at_the_fermi_level_percent": {"Ge 4p": 28, "Ba 5d": 24, "In 5p": 24, "Au 5d": 10, "In 5s": 2, "Ge 4s": 2, "the rest": 10}, "states_at_the_fermi_level_per_eV_per_atom_of_its_element": {"Ba 5d": 0.53, "Au 5d": 0.11, "In 5s": 0.043, "In 5p": 0.52, "Ge 4s": 0.041, "Ge 4p": 0.61}}, "structure": {"origin_choice": 2, "cell": {"a": 4.678, "c": 11.082}, "sites": [["Ba", "2c", 0.25, 0.25, 0.2338], ["Au", "2a", 0.75, 0.25, 0], ["Au", "2c", 0.25, 0.25, 0.6457], ["In", "2b", 0.75, 0.25, 0.5], ["Ge", "2c", 0.25, 0.25, 0.8803]], "relaxed_in": "r²SCAN", "starting_structure": "a calculated one from the Open Quantum Materials Database"}, "ground_state": {"method": "r²SCAN", "program": "our DFT code", "energy_above_hull_meV_per_atom": 1, "magnetic_order": "none"}, "notes_on_the_results": {"notes": ["Within 1.5 eV of the Fermi level the density of states, per eV and atom and averaged over about 0.1 eV, is highest (0.68) at −0.45 eV. It stays above half of that from −0.93 to +0.72 eV. Within 1.5 eV of the Fermi level it is lowest (0.21) at the upper end of that range."]}, "run_times": {"this_property": ["Our DFT code, r²SCAN single point with density of states, 2 runs (10 atoms, 256 k-points, 1,176-point k-mesh for the density of states): 25 to 27 s each on 16 vCPUs (AMD EPYC).", "Of these, the runs added for the analysis of the shells (methods run: r²SCAN) used 6.7 vCPU-minutes.", "Of these, the runs added for the analysis of the Fermi level (methods run: r²SCAN) used 7.2 vCPU-minutes.", "A calculation may also rest on runs that weren't added for it."]}}